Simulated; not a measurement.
{"formula": "Ho6MnTe2", "space_group": "P-62m", "property": "orbital make-up of the electronic states", "method": {"name": "r²SCAN+rVV10, with Löwdin's projections of the states", "program": "our DFT code", "known_error": "In our tests on 61 crystals, our DFT code and VASP agreed within 0.05 eV on a centre and 1 point on a share nine times in ten, but another choice of orbitals often changes a share by 10 to 60% of itself, and typically moves a centre by 0.1 eV, or by 0.3 for an early metal's d and 0.7 for a metal's p."}, "notes": ["Our DFT code projects the states on free atoms' orbitals, made orthogonal by Löwdin's method, and our own script averages over energy, so counts and shares are approximate.", "A shell's centre is the mean energy of the middle 80% of its filled states, over all its element's atoms, and its marks are the means around their 10% and 90% points. Its count includes its share of the bonds, so a formally empty shell has one too.", "Energies are from the Fermi level, and states are counted down to −12 eV, or −17 for Ho 5d, Te 5s and Te 5p. A shell may have gaps between its marks, so its centre is a mean and needn't be a level. Weight in a distant band can pull a mark far out, and the centre too.", "Densities of states are of both spins, and are converged to about 5%, except beside narrow peaks and in dips. Those at the Fermi level are averaged over about 0.1 eV, so beside a steep edge they take in its tail.", "The rest of the states lies in shells that aren't named, such as most elements' outer s, or in no orbital, as between the atoms. Most metals' empty p shells aren't projected on, so their neighbours' counts and shares take in part of that weight.", "The d shell of Ho is wide enough to take in part of the neighbours' states, so its weight in the filled states and at the Fermi level can be too high.", "These states are calculated without spin–orbit coupling, which would split Te 5p.", "The remaining notes are on the crystal's structure and ground state.", "Ho is calculated as trivalent, with its 4f electrons held in the core, so their moment and levels are left out. Its PAW file is pslibrary's, regenerated with an added f projector that was set by agreement with VASP.", "The ground state's values with spin–orbit coupling are our DFT code's without it, plus the changes that VASP finds in r²SCAN, since our DFT code can't add it with our PAW files that hold 4f electrons in the core.", "r²SCAN+rVV10 can give a metal moments that are too large, or that the real one lacks, and can choose the wrong order."], "structure": {"cell": {"a": 8.173, "c": 4.1}, "sites": [["Ho", "3f", 0.3966, 0, 0], ["Ho", "3g", 0.7599, 0, 0.5], ["Mn", "1a", 0, 0, 0], ["Te", "2d", "1/3", "2/3", 0.5]], "relaxed_in": "r²SCAN+rVV10", "starting_structure": "a calculated one from the Materials Project"}, "values": {"filled_shells": {"Ho 5d": {"electrons_per_atom": 2.2, "centre_eV": -1.73, "lower_mark_eV": -5.5, "upper_mark_eV": -0.3}, "Mn 3d": {"electrons_per_atom": 5.6, "centre_eV": -2.72, "lower_mark_eV": -3.1, "upper_mark_eV": -0.9}, "Te 5s": {"electrons_per_atom": 1.6, "centre_eV": -12.73, "lower_mark_eV": -13.0, "upper_mark_eV": -11.7}, "Te 5p": {"electrons_per_atom": 4.4, "centre_eV": -4.57, "lower_mark_eV": -5.6, "upper_mark_eV": -2.8}}, "states_at_the_fermi_level_per_eV_per_atom": 0.48, "mean_states_per_eV_per_atom_in_ranges_from_the_fermi_level": {"−1.5 to 0 eV": 0.82, "−0.3 to 0 eV": 0.58, "0 to 0.3 eV": 0.86, "0 to 1.5 eV": 0.87}, "shares_at_the_fermi_level_percent": {"Ho 5d": 81, "Mn 3d": 6, "Te 5p": 2, "the rest": 11}, "states_at_the_fermi_level_per_eV_per_atom_of_its_element": {"Ho 5d": 0.58, "Mn 3d": 0.26, "Te 5s": 0.005, "Te 5p": 0.037}}, "ground_state": {"method": "r²SCAN+rVV10", "program": "our DFT code", "energy_above_hull_meV_per_atom": 0, "magnetic_order_without_4f_moments": "ferrimagnetic"}, "notes_on_the_results": {"notes": ["Within 1.5 eV of the Fermi level the density of states, per eV and atom and averaged over about 0.1 eV, is highest (1.11) at −1.20 eV. It stays above half of that from −1.78 to −0.12 eV. Within 1.5 eV of the Fermi level it is lowest (0.44) at −0.05 eV."]}, "run_times": {"this_property": ["Our DFT code, r²SCAN+rVV10 single point with density of states (9 atoms, 225 k-points, 1,600-point k-mesh for the density of states, spin-polarised): 72 s on 16 vCPUs (AMD EPYC)."]}}